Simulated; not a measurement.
{"formula": "CaNb2O6", "space_group": "Pbcn", "property": "relaxed structure and ground state", "method": {"name": "vdW-DF-cx", "program": "VASP 6.6.1", "in_general": "The crystal is relaxed with density functional theory in VASP, a plane-wave PAW code, using vdW-DF-cx, a nonlocal van der Waals functional, with spin. DFT starts from a learned potential's guess (PET-MAD or PET-OMat) where that lies near the starting structure, and from the starting structure too where the guess goes far. A few collinear magnetic orders are tried wherever a moment survives, and the relaxation keeps the starting symmetry unless such an order lowers it. All this is at 0 K, for perfectly ordered crystals, without zero-point energy, spin–orbit coupling or a Hubbard U. VASP gives the energies, forces and stresses, and our own optimiser moves the atoms and the cell, with the stress corrected for the finite cutoff."}, "structure": {"cell": {"a": 14.974, "b": 5.741, "c": 5.211}, "sites": [["Ca", "4c", 0, 0.2249, 0.25], ["Nb", "8d", 0.165, 0.3139, 0.6965], ["O", "8d", 0.0885, 0.0942, 0.5916], ["O", "8d", 0.0983, 0.4314, 0.9866], ["O", "8d", 0.2424, 0.3619, 0.3716]], "relaxed_in": "vdW-DF-cx", "starting_structure": "a measured one from the Crystallography Open Database", "before_relaxation": {"space_group": "Pbcn", "cell": {"a": 14.926, "b": 5.752, "c": 5.204}, "sites": [["Ca", "4c", 0, 0.2244, 0.25], ["Nb", "8d", 0.1653, 0.3166, 0.7013], ["O", "8d", 0.0893, 0.0997, 0.596], ["O", "8d", 0.1003, 0.428, 0.9944], ["O", "8d", 0.2424, 0.3649, 0.3734]]}}, "values": {"volume_Å3_per_atom": 12.44, "density_g_per_cm3": 4.77, "formation_energy_eV_per_atom": -2.985, "band_gap_eV": 3.71, "least_direct_gap_eV": 3.78, "magnetic_order": "none"}, "measured": ["Measured at an unlisted temperature: a = 14.926 Å, b = 5.752 Å and c = 5.204 Å (Cummings and Simonsen, American Mineralogist 55, 90, 1970; COD 9000191). The relaxed volume is 0.3% larger. In the measured cell, the relaxed fractional coordinates put every atom within 0.06 Å of its measured place."], "notes_on_the_results": {"notes": ["Relaxed CaNb₂O₆: space group Pbcn, 36 atoms in the primitive cell, 12.44 Å³ per atom, 4.77 g/cm³", "Neighbours: Ca has 8 O (4 at 2.34, 2 at 2.41 and 2 at 2.75 Å). Nb has 6 O (5 at 1.79 to 2.08 and 1 at 2.37 Å) [NbO₆ octahedron, uneven bonds, angles 71 to 104°]. O1 has 1 Nb at 1.79 Å and 2 Ca at 2.34 and 2.41 Å. O2 has 2 Nb at 1.93 and 2.08 Å (114° apart) and 2 Ca at 2.34 and 2.75 Å. O3 has 3 Nb (1 at 1.94, 1 at 2.07 and 1 at 2.37 Å, the nearest two 136° apart). The shortest Nb–Nb distance is 3.37 Å, Ca–Nb 3.43 Å and Ca–Ca 3.67 Å.", "Formation energy: −2.985 eV per atom, from fcc Ca (space group Fm-3m), bcc Nb (space group Im-3m) and O₂ molecules.", "Magnetism: no moments survive from a start with parallel spins.", "Band gap (vdW-DF-cx): 3.71 eV, indirect, from a point near k = (0, 0, 0.31) to Γ. The least direct gap is 3.78 eV, at Γ. Here k is in the reciprocal axes of the conventional cell."]}, "run_times": {"this_calculation": ["VASP, vdW-DF-cx single point, 2 runs (36 atoms): 6.5 min (50 k-points) and 14 min (12 k-points, spin-polarised, light settings) on 32 vCPUs (AMD EPYC).", "The learned potential PET-OMat, finite-difference Hessian to precondition DFT's relaxation (36 atoms): 15 s on 4 vCPUs (AMD EPYC).", "VASP, vdW-DF-cx relaxation (36 atoms, 12 k-points, 5 steps): 11 min on 32 vCPUs (AMD EPYC).", "VASP, vdW-DF-cx single point with band energies (36 atoms, 24 k-points, bands at 59 k-points): 20 min on 32 vCPUs (AMD EPYC).", "Together these used 28 vCPU-hours."]}}